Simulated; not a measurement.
{"step": "Co(PF3)* → Co* + PF3*", "face": "Co(0001)", "about": "Part of a network of reactions for the thermal atomic layer deposition of Co on itself. The slab was cut from the crystal at rev-vdW-DF2's lattice (a = 2.478, c = 4.003 Å), and is 6.0 Å thick, with its lowest 50% of atoms held. It's a magnet in rev-vdW-DF2, with up to 1.7 μB on an atom, and the learned potentials that proposed its structures take no spin. In rev-vdW-DF2's tests of this slab with Cl, CO and an adatom, a finer k-mesh than the energies' moved an energy of adsorption by up to 0.02 eV (1.2%), a wider cell (where the site was the same) by 0.01 eV (0.7%), and more held layers by 0.02 eV (0.9%), where the percentages are of those energies' mean size. r²SCAN+rVV10 makes the clean slab a stronger magnet than rev-vdW-DF2 does (1.80 μB an atom against 1.67), and can stand apart on it: counted from CH₄ and H₂, it puts a C atom 0.67 eV higher, against at most 0.13 on the pure metals without spin.", "method": "Plane-wave PAW DFT in our DFT code. rev-vdW-DF2 made the structures and vibrations, from starts that learned potentials proposed, and r²SCAN+rVV10, optB88-vdW and RPBE are single points on those structures. optB88-vdW is close kin to rev-vdW-DF2, so their agreement shows little, and RPBE has no dispersion, so it binds large fragments too weakly. A star marks what is adsorbed. Each fragment is alone in its cell on a clean face, where a film that grows is crowded and rough. Energies are electronic, with no zero-point energy unless they say so. The slab is Co64, with its lowest 32 atoms held, in a cell of 0.85 nm² by 22.5 Å, with a dipole correction. Its k-mesh is 2×2 shifted for structures and 3×3 shifted for energies, which are extrapolated from a Gaussian smearing of 0.2 eV. Each energy had a search for lower electronic states. rev-vdW-DF2's also tested for a magnet, and the other methods have spin only where it found one. Wavenumbers are with the slab held still, so by the reduced mass the stretch of a bond to one of its atoms is too low, by up to about half where that atom is much the lighter. Reactants and products are each at their lowest found, and apart, from runs that aren't among those timed here. Atoms count as bonded within 1.22 times the sum of their covalent radii plus 0.1 Å, and hollows of different stacking aren't told apart.", "search": "The learned potential PET-MAD began 18 scans and 40 guesses with the bonds half made, and refined the lowest, which it also tried at 24 other places. Another learned potential climbed from 32 copies of the lowest tops. DFT tried 4 of the lowest paths, and a lower one may exist. Moves between sites and conformers are taken to be faster than the step. One calculator jumped between all these structures, which is the likely cause of any warning on its trajectory's energy.", "known_errors": ["Against 15 barriers of small molecules on Ru, Rh, Ir and NiAl, derived from measurements (three are those of functionals that match molecular beams, one of them RPBE), the mean absolute error was 0.41 eV (46% of the mean size) in rev-vdW-DF2, 0.50 (55%) in r²SCAN+rVV10, 0.35 (39%) in optB88-vdW and 0.16 (18%) in RPBE. On average rev-vdW-DF2 put the 7 from the gas 0.56 eV (77%) too low, the 5 splittings on the surface 0.29 eV (31%) too low and the 3 recombinations 0.28 eV (22%) too high. In rev-vdW-DF2, 29 differences between them of over 0.2 eV (0.87 on average) were 58% off, and 86% had the right sign. So rev-vdW-DF2 missed our pass mark (0.2 eV and 25%, with differences under 50% off and 85% right in sign). RPBE met it. Trends between faces are barely tested. No measured case had a halogen, a precursor or a large ligand, or was on Mo or a silicide.", "In all 26 whole reactions that were checked against tabulated enthalpies (of metal halides, carbonyls and RuO₄), all four methods put the way from the gaseous precursor to the film too far uphill, by a mean 1.6 to 1.9 eV a molecule (47% to 57% of the mean size). Their spread doesn't show this error, and how it's shared among the steps is unknown.", "A random 162 steps were searched again on PET-MAD alone, about three times as hard and from another seed. In rev-vdW-DF2 its top was over 0.1 eV lower (about 14% of a typical barrier) in 24, and that much higher in 11. Only 10 of the lower ones were converged saddles that lead to the products, and those were at most 0.5 eV lower.", "As a test of the program alone, VASP made r²SCAN+rVV10 single points on the same structures for 1099 steps of smaller fragments without spin. Its barriers differed from our DFT code's by a mean 0.004 eV (0.6% of their mean size), and by at most 0.03."], "top_above_the_reactants_eV": {"r²SCAN+rVV10": -0.02, "optB88-vdW": -0.05, "RPBE": -0.08}, "reaction_energy_eV": {"rev-vdW-DF2": -0.09, "r²SCAN+rVV10": -0.09, "optB88-vdW": -0.09, "RPBE": -0.2, "range": "0.11 eV, 94% of their mean size (0.00 eV without RPBE)", "signs": "agree"}, "rates": {"about": "By transition-state theory, at kT/h over the highest in free energy of the top and the two sides, with no tunnelling, diffusion or count of equivalent paths. Where two fragments meet, a constant is per site, and is to be multiplied by both coverages. The adsorbate's atoms vibrate harmonically on a rigid slab, with imaginary modes and those under 50 cm⁻¹ raised to that, which understates the entropy of what is loosely bound.", "°C": [200, 300, 400], "forward": {"rev-vdW-DF2_zero_point_change_to_the_top_eV": 0.0, "rev-vdW-DF2_prefactor_over_the_top_at_300_°C_per_s": "1.5e+12", "log10_rate_constant_per_s": {"rev-vdW-DF2": [12.6, 12.5, 12.5], "r²SCAN+rVV10": [12.4, 12.4, 12.4], "optB88-vdW": [12.7, 12.6, 12.5], "RPBE": [13.0, 12.9, 12.8], "range": [0.6, 0.5, 0.4], "range_without_RPBE": [0.3, 0.2, 0.1]}}, "backward": {"rev-vdW-DF2_zero_point_change_to_the_top_eV": -0.01, "rev-vdW-DF2_prefactor_over_the_top_at_300_°C_per_s": "1.5e+12", "log10_rate_constant_per_s": {"rev-vdW-DF2": [11.8, 11.8, 11.9], "r²SCAN+rVV10": [11.5, 11.7, 11.7], "optB88-vdW": [11.8, 11.9, 11.9], "RPBE": [11.0, 11.2, 11.4], "range": [0.8, 0.7, 0.5], "range_without_RPBE": [0.3, 0.2, 0.2]}}}, "in_rev-vdW-DF2": {"apart": {"Co(PF3)*": "Co to 3 Co; P to 1 Co", "Co*": "Co to 3 Co", "PF3*": "P to 1 Co"}, "along_the_path": {"top": {"eV_against_the_top_on_the_structures_mesh": 0.0, "parting_Co1–F5_Å": 2.64, "bonded": "Co to 3 Co; P to 1 Co"}, "after": {"eV_against_the_top_on_the_structures_mesh": -0.03, "parting_Co1–F5_Å": 2.98, "bonded": "Co to 3 Co; P to 1 Co"}}, "at_the_top": {"bonds_to_the_slab_Å": {"Co1–Co(s)": [2.24, 2.25, 2.25], "P3–Co(s)": [2.06]}, "own_bonds_Å": {"F2–P3": 1.59, "P3–F4": 1.59, "P3–F5": 1.62}, "bader_charge_e": -0.03, "bader_charges_e": {"Co1": 0.17, "F2": -0.8, "P3": 2.23, "F4": -0.81, "F5": -0.82}, "work_function_eV": {"clean": 5.21, "with_it": 5.0}, "d_band_centre_of_the_bonded_atoms_when_clean_eV": -1.39, "moment_of_the_cell_μB": {"clean": 106.89, "with_it": 107.94}, "largest_move_of_a_slab_atom_Å": 0.12, "wavenumbers_cm-1": "16 37 43 109 115 179 185 195 235 341 344 483 691 784 801", "structure_Å": "Co1 0.00 0.00 1.70; F2 4.66 -0.30 3.12; P3 3.51 -0.82 2.17; F4 3.28 -2.21 2.90; F5 2.32 -0.06 2.96; Co(s) -0.03 1.49 0.02; Co(s) 1.24 -0.75 -0.01; Co(s) -1.31 -0.74 0.03; Co(s) 3.69 -0.72 0.12"}}, "notes": ["In rev-vdW-DF2, optB88-vdW, RPBE the top lies below the reactants or the products, so the barrier is only the rise to the higher of those."], "doubts": ["Some of these results are doubtful; see the notes after them."], "notes_on_the_results": {"doubts": ["Co(PF3)* has a ligand that touches its Co only by another atom than the usual P, which is 3.18 Å away.", "Co(PF3)* is 0.36 eV higher in rev-vdW-DF2 in the lowest pose found with no bond past the usual limit."]}, "run_times": ["a search for a fragment's poses with the learned potential PET-MAD (69 atoms): 725 s on 16 vCPUs (AMD EPYC).", "a search for a step's saddles with the learned potential PET-MAD (69 atoms): 1,880 s on 16 vCPUs (Intel Xeon).", "rev-vdW-DF2 search for a saddle and its ends in our DFT code, with the learned potential PET-MAD choosing the steps, 2 runs (69 atoms): 695 to 2,264 s each on 16 vCPUs (Intel Xeon).", "rev-vdW-DF2 relaxation of a slab in our DFT code (64 atoms): 82 s on 16 vCPUs (Intel Xeon).", "rev-vdW-DF2 single point on a slab in our DFT code, with a search for lower electronic states, 3 runs (64 to 69 atoms): 132 to 294 s each on 16 vCPUs (AMD EPYC, Intel Xeon).", "r²SCAN+rVV10 single point on a slab in our DFT code, with a search for lower electronic states, 2 runs (64 to 69 atoms): 241 to 417 s each on 16 vCPUs (AMD EPYC, Intel Xeon).", "optB88-vdW single point on a slab in our DFT code, with a search for lower electronic states, 2 runs (64 to 69 atoms): 174 to 277 s each on 16 vCPUs (AMD EPYC, Intel Xeon).", "RPBE single point on a slab in our DFT code, with a search for lower electronic states, 2 runs (64 to 69 atoms): 124 to 218 s each on 16 vCPUs (AMD EPYC, Intel Xeon).", "searches for saddles and their ends with a learned potential, and not DFT (69 atoms): 7 s on one shared H100.", "rev-vdW-DF2 force constants of an adsorbate by finite differences in our DFT code (69 atoms): 724 s on 16 vCPUs (AMD EPYC)."]}